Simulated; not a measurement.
{"material": "amorphous SiO₂/largely crystalline HfO₂ with an oxide layer of 50% Ca and 50% U", "family": "dipole layers between amorphous silica and largely crystalline hafnia", "design": {"dopant": "U", "codopant": "Ca", "share": 50}, "added_cations_1e14_per_cm2": {"Ca": 3.63, "U": 3.63}, "method": "Learned potentials made this structure. NEP89 quenched the two films, and PET-MAD relaxed them, and then, with every mass set to 25 u, melted the middle of the stack at 5000 K, held it at 3200 K for 4.5 ps, cooled it to 1400 K in 9 ps and then to 100 K, and relaxed it. r²SCAN at 500 eV (PAW, Γ point, dipole correction) then relaxed it for up to 12 steps, towards 0.12 eV/Å. Atoms tagged 0 stayed where the potentials put them, and those tagged 2 moved as one body. The undoped stacks' and crystalline oxides' values were calculated beforehand in the DFT code, with the same PAW files. A threshold shift is the vacuum step of a blank, which is the same stack with a layer of HfO₂, less this stack's.", "check_against_measurements": "This method missed its check: for six elements, differences between mean shifts were 0.32 V off, where 0.25 was allowed and predicting no change gives 0.44. That supports a large change's direction, and not its size. The other quantities are unchecked. No measured shift was compared for Ca. No measured shift was compared for U.", "limits": "There is no silicon channel, gate metal or fixed charge, and the layer was put at the interface by hand. The potentials have no explicit long-range electrostatics. PET-MAD's energies favour large dipoles more than r²SCAN's do, so it probably exaggerates differences between layers. The slab's free faces can set its gap. The melt's height is fixed by an assumed volume for each oxide, which the added thickness mostly repeats.", "note": "This is one small glass. Its step scatters from glass to glass by 0.6 to 1.2 V, depending on the layer, so only the mean of many is a prediction. A state's shares are as the DFT code divides it among the atoms, and another division would give other shares.", "zero_of_the_shifts": "The blank only adds HfO₂ to HfO₂, which should shift nothing, yet its vacuum step lies 0.26 ± 0.05 V from that of the stack with no layer, for an unknown cause. So the zero of these shifts is unsure by about that much, and those from the blank were mostly more negative than the measured ones.", "threshold_shift_of_all_cells_V": {"mean": -0.321, "standard_error": 0.074, "cells": 124, "mean_from_the_stack_with_no_layer": -0.041}, "r2SCAN": {"vacuum_step_hafnia_less_silica_eV": -1.368, "slab_gap_eV": 1.433, "highest_filled_state_shares": {"O": 0.94, "Si": 0.01, "Hf": 0.03, "U": 0.01, "Ca": 0.01}, "lowest_empty_state_shares": {"O": 0.09, "Si": 0.0, "Hf": 0.0, "U": 0.9, "Ca": 0.0}, "threshold_shift_V": 0.352, "largest_force_left_eV_per_angstrom": 0.103, "dopants": {"Ca": {"effective_coordination_number": 4.75, "oxygen_bond_angstrom": 2.354, "share_of_its_oxygens_on_Si": 0.38, "share_of_its_oxygens_on_Hf": 0.56}, "U": {"effective_coordination_number": 5.04, "oxygen_bond_angstrom": 2.062, "share_of_its_oxygens_on_Si": 0.21, "share_of_its_oxygens_on_Hf": 0.58}}, "Si_O_Si_bridges": 42, "oxygens_on_one_Si": 12, "O_O_bonds": 0}, "structure_from_the_learned_potentials": {"cell_angstrom": [10.5, 10.5, 30.0], "elements": "O Si O O O Si Si Si Si O O Si O O O O Si O O O O O O Si O Si O O O O O Si O O O O Si O O Si O O Si O Si Si O O O Si Si Si Si O Si Si O Si O O O Si Si O O O O O O O O O O Hf O O O Hf Hf Hf O O O Hf O O O O Hf Hf Hf Hf O Hf Hf O O O O O Hf Hf O O O Hf Hf Hf O O O O O O O Hf O O O O O O O Hf O O Hf Hf Hf O O Hf O O O O Hf O O O O O O Hf U O O O O O O O Ca Ca Ca U U O O O O U O O O O O Ca", "tags": "100111011111110000011000110101110111101010111000010100011101000001110001222211122121211111112122112221212221222211121112211212122111221122112212111111111111111111111111", "positions_angstrom": [[5.285, 7.27, 12.326], [4.524, 10.298, 6.098], [1.972, 4.996, 6.644], [3.46, 0.247, 9.982], [2.732, 3.295, 13.631], [6.565, 1.247, 14.781], [3.104, 3.962, 7.214], [8.038, 6.984, 11.218], [4.514, 8.516, 11.664], [0.871, 8.256, 10.629], [2.927, 8.249, 12.025], [1.809, 7.21, 11.48], [2.57, 1.097, 12.255], [7.224, 3.236, 10.934], [4.598, 0.019, 7.736], [3.506, 0.895, 5.435], [0.924, 6.164, 7.109], [7.426, 4.479, 6.491], [9.435, 8.549, 8.808], [8.388, 6.828, 12.764], [7.622, 8.555, 11.002], [1.912, 10.171, 7.04], [0.801, 6.593, 8.678], [9.848, 1.529, 6.442], [0.407, 2.252, 12.804], [7.318, 5.199, 14.631], [3.828, 8.836, 5.874], [7.082, 0.618, 11.663], [4.62, 3.964, 6.547], [8.081, 0.824, 14.99], [3.57, 5.833, 13.828], [10.368, 7.522, 9.587], [3.237, 8.404, 8.392], [6.486, 2.288, 13.483], [6.086, 5.172, 13.592], [2.531, 0.394, 18.089], [3.931, 0.73, 11.463], [7.57, 10.186, 7.691], [7.06, 5.842, 10.568], [2.565, 8.672, 6.918], [9.202, 9.893, 12.69], [9.697, 3.078, 6.849], [6.48, 2.096, 11.848], [8.671, 4.525, 14.101], [4.803, 5.747, 12.778], [2.15, 1.126, 6.318], [9.974, 0.565, 7.755], [9.91, 5.659, 6.725], [6.497, 2.114, 7.078], [3.178, 4.678, 10.367], [7.138, 0.727, 6.508], [8.254, 10.03, 11.426], [8.919, 4.444, 7.197], [8.658, 4.427, 8.815], [4.135, 9.626, 9.021], [7.293, 4.428, 9.788], [4.968, 8.707, 10.093], [1.893, 2.622, 12.396], [6.092, 4.233, 8.693], [0.922, 6.457, 12.565], [2.488, 2.455, 7.214], [8.942, 10.105, 8.573], [6.124, 3.7, 7.15], [1.508, 7.546, 6.435], [8.492, 1.073, 5.663], [4.471, 4.863, 11.408], [8.911, 0.168, 10.069], [9.397, 6.587, 10.426], [3.309, 4.565, 8.679], [6.03, 0.002, 5.562], [0.724, 1.404, 5.585], [2.264, 3.467, 11.008], [3.674, 2.871, 22.747], [5.424, 3.988, 23.029], [0.178, 5.398, 22.547], [5.418, 5.358, 24.498], [3.836, 8.257, 19.112], [5.726, 3.421, 17.459], [6.894, 5.401, 20.502], [7.177, 1.405, 24.138], [7.175, 0.148, 22.556], [0.314, 6.955, 19.316], [1.923, 0.108, 24.51], [6.778, 0.67, 20.273], [7.172, 8.122, 22.739], [0.612, 0.732, 15.644], [2.246, 8.907, 20.925], [5.437, 9.468, 20.89], [9.352, 8.5, 19.149], [3.53, 10.302, 19.972], [3.357, 7.111, 20.684], [3.604, 2.972, 20.399], [3.663, 5.398, 22.547], [8.677, 3.089, 19.04], [8.928, 3.986, 23.031], [8.921, 5.361, 24.498], [2.143, 1.212, 20.536], [5.35, 4.07, 20.928], [8.93, 0.109, 24.508], [5.425, 0.109, 24.511], [5.422, 9.239, 23.038], [5.974, 8.335, 19.18], [3.671, 0.147, 22.554], [9.345, 9.429, 20.955], [0.177, 2.871, 22.749], [3.668, 6.65, 24.132], [1.925, 3.989, 23.035], [0.035, 0.7, 20.563], [0.176, 0.149, 22.55], [0.171, 8.123, 22.742], [5.428, 2.551, 24.558], [1.917, 7.802, 24.562], [1.505, 3.616, 17.29], [6.892, 2.122, 18.737], [5.866, 2.017, 16.086], [3.676, 1.402, 24.138], [4.18, 4.624, 16.293], [6.997, 4.633, 18.602], [4.853, 1.346, 20.494], [1.927, 2.551, 24.565], [5.422, 7.799, 24.56], [5.101, 10.21, 18.319], [2.864, 5.837, 19.209], [7.17, 6.652, 24.127], [8.664, 1.531, 20.491], [7.167, 5.397, 22.543], [9.976, 6.352, 13.883], [8.923, 9.239, 23.034], [0.177, 1.4, 24.138], [7.772, 7.044, 19.529], [9.528, 4.922, 18.029], [7.775, 6.269, 17.32], [7.179, 2.872, 22.744], [8.918, 7.801, 24.559], [5.344, 6.819, 20.564], [4.096, 3.125, 18.508], [1.92, 9.239, 23.035], [3.67, 8.122, 22.748], [1.999, 4.02, 20.891], [5.601, 10.433, 14.846], [1.921, 5.359, 24.509], [8.926, 2.552, 24.565], [10.365, 8.116, 14.546], [0.171, 6.653, 24.132], [1.002, 5.23, 18.558], [8.58, 4.227, 20.74], [9.451, 2.302, 17.112], [6.922, 4.595, 16.119], [0.694, 4.697, 14.714], [7.51, 9.669, 19.142], [3.596, 8.982, 16.139], [1.782, 6.061, 16.756], [3.765, 6.992, 17.175], [8.382, 9.01, 14.956], [0.762, 10.041, 13.377], [0.736, 1.458, 17.424], [4.111, 0.272, 16.454], [5.987, 7.157, 17.524], [2.504, 6.131, 10.531], [8.843, 7.975, 17.28], [4.659, 10.015, 12.264], [2.511, 4.531, 15.292], [3.12, 1.785, 15.9], [4.928, 1.994, 11.354], [0.186, 2.417, 19.27], [7.879, 6.645, 15.256], [10.454, 10.252, 18.754], [9.542, 2.513, 14.519]]}, "structure_after_r2SCAN": {"cell_angstrom": [10.5, 10.5, 30.0], "elements": "O Si O O O Si Si Si Si O O Si O O O O Si O O O O O O Si O Si O O O O O Si O O O O Si O O Si O O Si O Si Si O O O Si Si Si Si O Si Si O Si O O O Si Si O O O O O O O O O O Hf O O O Hf Hf Hf O O O Hf O O O O Hf Hf Hf Hf O Hf Hf O O O O O Hf Hf O O O Hf Hf Hf O O O O O O O Hf O O O O O O O Hf O O Hf Hf Hf O O Hf O O O O Hf O O O O O O Hf U O O O O O O O Ca Ca Ca U U O O O O U O O O O O Ca", "tags": "100111011111110000011000110101110111101010111000010100011101000001110001222211122121211111112122112221212221222211121112211212122111221122112212111111111111111111111111", "positions_angstrom": [[5.356, 7.376, 12.262], [4.524, 10.298, 6.098], [1.972, 4.996, 6.644], [3.431, 0.238, 9.98], [2.839, 3.517, 13.535], [6.475, 1.564, 14.697], [3.104, 3.962, 7.214], [8.069, 7.052, 11.172], [4.567, 8.611, 11.623], [0.91, 8.312, 10.585], [2.977, 8.36, 11.98], [1.892, 7.294, 11.415], [2.686, 1.238, 12.258], [7.288, 3.325, 10.898], [4.598, 0.019, 7.736], [3.506, 0.895, 5.435], [0.924, 6.164, 7.109], [7.426, 4.479, 6.491], [9.435, 8.549, 8.808], [8.448, 6.868, 12.705], [7.682, 8.639, 11.017], [1.912, 10.171, 7.04], [0.801, 6.593, 8.678], [9.848, 1.529, 6.442], [0.513, 2.348, 12.767], [7.426, 5.518, 14.511], [3.828, 8.836, 5.874], [7.125, 0.716, 11.667], [4.62, 3.964, 6.547], [7.948, 1.067, 14.975], [3.646, 6.016, 13.741], [10.396, 7.548, 9.575], [3.237, 8.404, 8.392], [6.46, 2.514, 13.357], [6.183, 5.334, 13.505], [2.623, 0.842, 17.94], [3.982, 0.8, 11.401], [7.57, 10.186, 7.691], [7.072, 5.94, 10.494], [2.565, 8.672, 6.918], [9.262, 10.081, 12.684], [9.697, 3.078, 6.849], [6.503, 2.193, 11.751], [8.771, 4.744, 14.112], [4.881, 5.858, 12.697], [2.15, 1.126, 6.318], [9.974, 0.565, 7.755], [9.91, 5.659, 6.725], [6.497, 2.114, 7.078], [3.237, 4.758, 10.333], [7.138, 0.727, 6.508], [8.294, 10.124, 11.423], [8.919, 4.444, 7.197], [8.658, 4.427, 8.815], [4.135, 9.626, 9.021], [7.302, 4.5, 9.753], [5.034, 8.758, 10.058], [1.989, 2.76, 12.365], [6.092, 4.233, 8.693], [1.018, 6.486, 12.471], [2.488, 2.455, 7.214], [8.942, 10.105, 8.573], [6.124, 3.7, 7.15], [1.508, 7.546, 6.435], [8.492, 1.073, 5.663], [4.539, 4.926, 11.372], [8.941, 0.216, 10.052], [9.434, 6.614, 10.417], [3.309, 4.565, 8.679], [6.03, 0.002, 5.562], [0.724, 1.404, 5.585], [2.296, 3.574, 10.963], [3.758, 3.466, 22.522], [5.508, 4.582, 22.804], [0.261, 5.993, 22.322], [5.501, 5.953, 24.272], [3.934, 8.832, 18.913], [5.812, 3.874, 17.337], [6.96, 5.968, 20.304], [7.26, 2.0, 23.913], [7.258, 0.743, 22.331], [0.423, 7.515, 19.092], [2.006, 0.703, 24.285], [6.904, 1.201, 20.1], [7.255, 8.717, 22.514], [0.427, 0.927, 15.55], [2.328, 9.481, 20.711], [5.545, 10.025, 20.661], [9.422, 9.047, 18.927], [3.641, 10.857, 19.83], [3.452, 7.67, 20.469], [3.68, 3.505, 20.202], [3.746, 5.993, 22.322], [8.777, 3.646, 18.87], [9.011, 4.581, 22.806], [9.004, 5.956, 24.273], [2.251, 1.793, 20.318], [5.417, 4.646, 20.702], [9.013, 0.704, 24.283], [5.508, 0.704, 24.286], [5.505, 9.834, 22.813], [6.06, 8.865, 18.948], [3.755, 0.742, 22.329], [9.408, 9.993, 20.723], [0.26, 3.466, 22.524], [3.751, 7.244, 23.907], [2.008, 4.584, 22.81], [0.116, 1.247, 20.341], [0.259, 0.744, 22.325], [0.254, 8.718, 22.517], [5.512, 3.146, 24.333], [2.0, 8.397, 24.337], [1.606, 4.151, 17.308], [7.035, 2.63, 18.52], [5.762, 2.436, 15.936], [3.759, 1.997, 23.913], [4.247, 5.038, 16.19], [7.034, 5.159, 18.445], [4.992, 1.9, 20.298], [2.01, 3.146, 24.34], [5.506, 8.394, 24.335], [5.181, 10.756, 18.068], [2.978, 6.438, 18.947], [7.253, 7.247, 23.902], [8.759, 2.094, 20.331], [7.25, 5.992, 22.318], [10.094, 6.517, 13.801], [9.006, 9.834, 22.809], [0.26, 1.995, 23.913], [7.85, 7.587, 19.316], [9.582, 5.453, 17.851], [7.835, 6.729, 17.158], [7.262, 3.467, 22.519], [9.001, 8.396, 24.334], [5.43, 7.385, 20.356], [4.156, 3.481, 18.3], [2.004, 9.834, 22.81], [3.753, 8.717, 22.523], [2.091, 4.635, 20.62], [5.38, 10.853, 14.754], [2.005, 5.954, 24.284], [9.009, 3.147, 24.34], [10.539, 8.288, 14.382], [0.254, 7.248, 23.907], [1.095, 5.78, 18.395], [8.672, 4.796, 20.527], [9.586, 2.829, 16.811], [6.981, 5.005, 16.015], [0.792, 4.847, 14.67], [7.59, 10.21, 18.909], [3.348, 9.58, 15.924], [1.817, 6.49, 16.559], [3.778, 7.567, 16.908], [8.639, 9.338, 14.922], [0.888, 10.219, 13.251], [0.798, 1.928, 17.159], [4.065, 0.784, 16.376], [6.044, 7.675, 17.305], [2.637, 6.25, 10.467], [8.916, 8.454, 17.081], [4.73, 10.107, 12.215], [2.61, 4.766, 15.211], [2.718, 2.281, 15.864], [4.981, 2.048, 11.189], [0.228, 2.906, 19.042], [7.983, 6.987, 15.106], [10.541, 10.772, 18.524], [9.48, 2.648, 14.322]]}, "run_times": ["melt and quench of 2 cells with the learned potential PET-MAD, 64 runs (168 atoms): 3,967 to 7,503 s each on 4 vCPUs (AMD EPYC).", "r²SCAN relaxation, 128 runs (168 atoms): 435 to 2,648 s each on 16 vCPUs (AMD EPYC, Intel Xeon).", "HSE06 single point, 4 runs (168 atoms): 721 to 2,052 s each on 16 vCPUs (AMD EPYC, Intel Xeon)."]}